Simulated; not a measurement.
{"formula": "C8H12CuN4O6V2", "space_group": "P2_1/c", "property": "effective masses", "method": {"name": "r²SCAN+rVV10 without spin–orbit coupling or phonons, as the bare bands' conductivity masses, averaged over each edge's carriers at 300 K", "program": "The DFT code and BoltzTraP2 26.3.1"}, "notes": ["A carrier's mass is the harmonic mean over directions.", "The distance to the next band is the least at one k-point, among the states within 0.1 eV of the edge.", "A density-of-states mass is that of one band with both spins which would hold as many carriers.", "The moments are held in their order, which a real crystal may have lost at 300 K. Another order, even of nearly the same energy, can halve or double a heavy mass.", "Values are capped at 50 mₑ. A heavier mass is only rough, and the interpolation's noise can make it far too light.", "Coordinates of k are in the reciprocal axes of the conventional cell.", "The remaining notes are on the crystal's structure and ground state.", "r²SCAN binds monovalent Cu in oxides too weakly against divalent Cu and the metal, by about 0.1 eV for each Cu atom in our test against measurement. So it makes Cu₂O unstable against CuO and Cu, though the real one is stable.", "Without a U, the gap in r²SCAN+rVV10 of a compound with moments on an open d shell can be several times too narrow.", "r²SCAN+rVV10 can choose the wrong magnetic order, or give one to a crystal that really has none."], "caution": "Some of these results are doubtful; see the notes after them.", "structure": {"cell": {"a": 9.367, "b": 5.271, "c": 15.109, "beta": 120.1}, "sites": [["Cu", "2a", 0, 0, 0], ["V", "4e", 0.3782, 0.0462, 0.2251], ["C", "4e", 0.0401, 0.6437, 0.8544], ["C", "4e", 0.0471, 0.5554, 0.1384], ["C", "4e", 0.2063, 0.0979, 0.4838], ["C", "4e", 0.3393, 0.7271, 0.4524], ["O", "4e", 0.2236, 0.5223, 0.6073], ["O", "4e", 0.311, 0.1722, 0.2944], ["O", "4e", 0.4864, 0.7384, 0.7884], ["N", "4e", 0.0579, 0.2057, 0.4428], ["N", "4e", 0.1999, 0.6128, 0.9324], ["H", "4e", -0.0025, 0.2005, 0.1988], ["H", "4e", 0.1768, 0.595, 0.1848], ["H", "4e", 0.2981, 0.5307, 0.4366], ["H", "4e", 0.3173, 0.1644, 0.5499], ["H", "4e", 0.3869, 0.7176, 0.9026], ["H", "4e", 0.4349, 0.7466, 0.5324]], "relaxed_in": "r²SCAN+rVV10", "starting_structure": "a measured one from the Crystallography Open Database"}, "values": {"electron_mass_mₑ": 15, "electron_masses_by_direction_mₑ": {"at 20° from the normal to the bc plane": 6.2, "along b": 25, "at 20° from c": "over 50"}, "electron_mass_within_layers_mₑ": 9.9, "electron_density_of_states_mass_mₑ": 7.3, "effective_density_of_conduction_states_at_300_K_per_cm3": 5e+20, "conduction_bottom_at": "zone-boundary point k = (0.5, 0, 0)", "distance_to_the_next_conduction_band_of_its_spin_eV": 0.0, "distance_to_the_conduction_bottom_of_the_other_spin_eV": 0.28, "hole_mass_mₑ": "over 50", "hole_masses_by_direction_mₑ": {"along b": 32, "at 25° from the normal to the bc plane": "over 50", "at 3° from [10−1]": "over 50"}, "hole_mass_within_layers_mₑ": 41, "hole_density_of_states_mass_mₑ": 10, "effective_density_of_valence_states_at_300_K_per_cm3": 8e+20, "valence_top_at": "zone-boundary point k = (0.5, 0, 0)", "distance_to_the_next_valence_band_of_its_spin_eV": 0.0, "distance_to_the_valence_top_of_the_other_spin_eV": 0.12}, "ground_state": {"method": "r²SCAN+rVV10", "program": "dft", "energy_above_hull_meV_per_atom": 177, "magnetic_order": "ferromagnetic", "kind_of_order_is_decided_in_this_method": false}, "notes_on_the_results": {"notes": ["Electrons, whose edge lies at the zone-boundary point k = (0.5, 0, 0): 6.22 mₑ at 20° from the normal to the bc plane, 24.8 along b and 700 at 20° from c, with a harmonic mean of 14.8. Within the layers the mass runs from 6.22 mₑ at 19° from the normal to the bc plane to 24.8 along b, with a harmonic mean of 9.94. Their density-of-states mass, that of one band with both spins which would hold as many carriers as all their valleys do, is 7.30 mₑ. At the edge's own wavevector, the next band of its spin lies 0.12 eV higher. Among the states within 0.1 eV of the edge, that vertical distance falls to zero. The other spin's edge lies about 0.28 eV higher.", "Holes, whose edge lies at the zone-boundary point k = (0.5, 0, 0): 32.4 mₑ along b, 56 at 25° from the normal to the bc plane and 190 at 3° from [10−1], with a harmonic mean of 56. Within the layers the mass runs from 32.4 mₑ along b to 56 at 19° from the normal to the bc plane, with a harmonic mean of 41.2, or 39.3 with the heavier counted as 50. Their density-of-states mass, that of one band with both spins which would hold as many carriers as all their valleys do, is 10.0 mₑ. At the edge's own wavevector, the next band of its spin lies 0.04 eV lower. Among the states within 0.1 eV of the edge, that vertical distance falls to zero. The other spin's edge lies about 0.12 eV lower.", "HSE06 puts the conduction bottom at Γ, so the electrons' masses may differ from these.", "HSE06 puts the valence top at Γ, so the holes' masses may differ from these.", "The gap of these bands, 1.76 eV, is well under HSE06's, 3.10, but HSE06 can overstate the gaps of such compounds, so either may be the nearer.", "A check of the slopes at some points suggests that the interpolation makes the electrons about 10% too heavy.", "The remaining notes are on the crystal's structure and ground state.", "The magnetic order is undecided, since the lowest states are too close to rank with confidence.", "The gap depends on the order: in r²SCAN+rVV10 and on the same k-points, another state, with opposed spins and no net moment, has a gap that is 0.06 eV wider."], "on_the_method": {"known_error": "We have no test on magnets or on bands as narrow as its electrons' and holes', whose masses depend strongly on the functional, and whose real carriers often hop as small polarons."}}, "run_times": {"this_property": ["r²SCAN+rVV10 single point with band energies, 5 runs (66 atoms, 72 k-points, spin-polarised): from 51 s (bands at 28 k-points) to 4.9 min (bands at 320 k-points) on 16 vCPUs (AMD EPYC), summing to 14 min.", "BoltzTraP2, band interpolation and Boltzmann transport (66 atoms, 16 bands, 237 irreducible k-points): 5 s on 4 vCPUs (Intel Xeon).", "Together these used 3.7 vCPU-hours."]}}